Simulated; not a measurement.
{"formula": "KYb(SO4)2", "space_group": "P-1", "property": "relaxed structure and formation energy", "method": {"name": "r²SCAN", "program": "dft", "known_error": "On oxides and halides in our tests, it missed measured formation enthalpies by 0.07 eV per atom and volumes by 1% on average. Its competing phases and elements may have used any of our builds. Put on one zero, their energies agreed within 0.13 meV per atom in nine of ten, but about one magnetic run in fifty ended in another state."}, "notes": ["The values with spin–orbit coupling rest on a further run, with no atom moved and the spins started along c. All the others leave it out.", "The hull is built from a list of measured and predicted phases of these elements, in the same method. Most of those were relaxed by a learned potential and then loosely by DFT, which in a few left the potential's cell as it was.", "A label such as S1 counts that element's sites, in the structure's order.", "The formation energy is relative to bcc K, fcc Yb, orthorhombic S₈ and O₂ molecules.", "Our list of phases has no other structure of this formula, so none was compared.", "r²SCAN binds trivalent Yb too weakly, by about 0.6 eV for each Yb atom beyond its usual error, and divalent YbCl₂ by 0.4, in our tests against measurement. It also puts Yb's filled 4f levels too high, which narrows the gap of a compound of divalent Yb or closes it.", "Beside the open 4f shell of trivalent Ce, Eu or Yb, the gap in r²SCAN usually opens at the 4f levels, and was 4 to 8 times too narrow in our tests on five oxides.", "r²SCAN can choose the wrong magnetic order, or give one to a crystal that really has none."], "caution": "Some of these results are doubtful; see the notes after them.", "values": {"formation_energy_eV_per_atom": -2.156, "energy_above_hull_meV_per_atom": 0, "cohesive_energy_eV_per_atom": 4.78, "band_gap_eV": 0.65, "gap_is_direct": false, "least_direct_gap_eV": 0.69, "density_g_per_cm3": 4.29, "volume_Å3_per_atom": 13.05, "magnetic_order": "ferromagnetic", "kind_of_order_is_decided_in_this_method": false, "net_moment_μB_per_formula_unit": 1.0, "formation_energy_with_spin_orbit_eV_per_atom": -2.166, "band_gap_with_spin_orbit_eV": 0.71, "dimensions_of_bonding": 3, "is_polar": false, "nearest_neighbours_Å": {"S–O": 1.47, "Yb–O": 2.22, "K–O": 2.61}, "neighbours": {"K": "12 O at 2.61 to 3.49 Å [2 more O at 3.74 to 3.80 Å]", "Yb": "8 O at 2.22 to 2.48 Å", "S1 and S2": "4 O at 1.47 to 1.49 Å", "O1 and O5": "1 S at 1.48 to 1.49 Å, 1 Yb at 2.36 to 2.48 Å and 2 K at 2.77 to 3.01 Å", "O2": "1 S at 1.48 Å, 1 Yb at 2.22 Å and 2 K at 3.41 and 3.49 Å", "O3": "1 S at 1.48 Å, 1 Yb at 2.44 Å and 1 K at 2.61 Å", "O4, O6 and O8": "1 S at 1.47 to 1.48 Å, 1 Yb at 2.25 to 2.34 Å and 1 K at 3.04 to 3.24 Å", "O7": "1 S at 1.49 Å, 1 Yb at 2.35 Å and 2 K at 2.77 and 3.18 Å"}, "shortest_distances_of_other_pairs_Å": {"K–S": 3.35}, "lowest_mixture_of_other_formulas": [{"formula": "K3Yb(SO4)3", "space_group": "Cc", "share_of_atoms": 0.528, "formation_energy_eV_per_atom": -2.121, "structure_is_from": "the Materials Project"}, {"formula": "Yb2(SO4)3", "space_group": "R-3c", "share_of_atoms": 0.472, "formation_energy_eV_per_atom": -2.171, "structure_is_by_analogy": true}], "energy_above_that_mixture_meV_per_atom": -12}, "structure": {"cell": {"a": 5.41, "b": 6.777, "c": 8.646, "alpha": 98.14, "beta": 93.23, "gamma": 89.09}, "sites": [["K", "2i", 0.2595, 0.3358, 0.2935], ["Yb", "2i", 0.2114, 0.1963, 0.7731], ["S", "2i", 0.2532, 0.8229, 0.4331], ["S", "2i", 0.2566, 0.7278, 0.9493], ["O", "2i", 0.039, 0.6852, 0.4266], ["O", "2i", 0.0792, 0.6883, 0.0647], ["O", "2i", 0.1744, 0.9673, 0.327], ["O", "2i", 0.1926, 0.9183, 0.894], ["O", "2i", 0.244, 0.5655, 0.8159], ["O", "2i", 0.312, 0.9187, 0.5936], ["O", "2i", 0.4735, 0.7068, 0.3762], ["O", "2i", 0.4892, 0.2625, 0.9773]], "relaxed_in": "r²SCAN", "before_relaxation": {"source": "a guess, made by putting other elements into another crystal's structure, and relaxing or resizing it with learned potentials", "space_group": "P-1", "cell": {"a": 5.37, "b": 7.025, "c": 8.528, "alpha": 95.53, "beta": 90.26, "gamma": 90.96}, "sites": [["K", "2i", 0.2415, 0.3527, 0.2928], ["Yb", "2i", 0.2201, 0.1814, 0.7739], ["S", "2i", 0.2419, 0.8323, 0.4259], ["S", "2i", 0.2642, 0.7295, 0.95], ["O", "2i", 0.0179, 0.7035, 0.4243], ["O", "2i", 0.0601, 0.6899, 0.0583], ["O", "2i", 0.1927, 0.9635, 0.3051], ["O", "2i", 0.2299, 0.9232, 0.9017], ["O", "2i", 0.2583, 0.5882, 0.8128], ["O", "2i", 0.2821, 0.9311, 0.5826], ["O", "2i", 0.4633, 0.7148, 0.3829], ["O", "2i", 0.4942, 0.277, 0.9681]]}}, "notes_on_the_results": {"notes": ["DFT reaches this structure both by itself and after a learned potential has taken the relaxation's first steps. No distortion of lower symmetry was looked for, except any that an order of spins or orbitals brings, so the crystal may be unstable against one.", "The lowest orders that were compared lie within 1 meV per magnetic atom of each other, so in this method the crystal would order only below about 10 K, if at all, unless other pairs of spins couple more strongly.", "Through its 8 O, Yb shares an edge with 1 S, and corners with 6 S. Through its 4 O, S1 shares an edge with 1 Yb, and corners with 2 Yb. Through its 4 O, S2 shares corners with 4 Yb. That count leaves out K.", "The magnetic order is undecided, since the lowest states are too close to rank with confidence.", "The band gap is indirect, from the zone-boundary point k = (0, 0, 0.5) to the zone-boundary point k = (0.5, 0.5, 0). Both edges of the gap belong to the minority spin. The least direct gap within one spin lies at a point near k = (0.32, 0.05, 0.33). Here k is in the reciprocal axes of the conventional cell."]}, "run_times": {"relaxation_and_ground_state": ["The learned potential PET-MAD, first guess at the structure, which DFT may not use (24 atoms): 22 s on 4 vCPUs (AMD EPYC).", "r²SCAN single point, 29 runs: from 9 s (24 atoms, 48 k-points, light settings) to 95 s (48 atoms, 72 k-points, spin-polarised) on 16 vCPUs, summing to 19 min.", "r²SCAN relaxation, 5 runs (spin-polarised): from 29 s (24 atoms, 36 k-points, 7 steps) to 1.9 min (24 atoms, 144 k-points, 7 steps) on 16 vCPUs (Intel Xeon), summing to 7.3 min.", "r²SCAN relaxation, 2 runs (48 atoms, spin-polarised): 42 min (36 k-points, 11 steps) and 67 min (72 k-points, 9 steps) on 32 vCPUs (Intel Xeon).", "r²SCAN single point (48 atoms, 72 k-points, spin-polarised): 17 min on 32 vCPUs (AMD EPYC).", "r²SCAN single point with band energies, 3 runs (24 atoms, spin-polarised): from 16 s (48 k-points, bands at 18 k-points) to 2.0 min (144 k-points, bands at 228 k-points) on 16 vCPUs (Intel Xeon), summing to 3.3 min.", "r²SCAN+SOC single point with band energies (24 atoms, 48 k-points, bands at 18 k-points): 98 s on 16 vCPUs (Intel Xeon).", "Together these used 76 vCPU-hours."]}}